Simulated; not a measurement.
{"material": "BaHf₀.₇₅Sn₀.₂₅O₃/LaInO₃ on LaInO₃(001)", "family": "junctions of perovskite oxides", "design": {"substrate": "LaInO3", "face": "001", "first": "BaHf0.75Sn0.25O3", "second": "LaInO3"}, "junction": "BaHf₀.₇₅Sn₀.₂₅O₃/LaInO₃ on LaInO₃(001)", "structure": "perovskite", "substrate": "LaInO₃", "face": "(001)", "method": {"program": "dft", "version": "0.2.0 for most permittivities and relaxations of superlattices", "settings": "PAW at 520 eV. Each layer is relaxed in r²SCAN as a strained bulk crystal. Its band edges are those of a dielectric-dependent hybrid, which is PBE0 with its share of exact exchange set once to the inverse of the layer's electronic permittivity in r²SCAN. r²SCAN adds the shifts from a finer k-mesh and from spin–orbit coupling. The potentials at the atoms of an r²SCAN superlattice line up the two layers, whose middles are held while the interfaces relax, and the barriers are the mean of its two interfaces'."}, "check_against_measurements": {"summary": "The barrier for holes was compared with five measured junctions (Schafranek et al., 2011; Treske et al., 2015; Baniecki et al., 2017; Kim et al., 2019; Hoffmann et al., 2026), which are too few for a verdict. Two of the five are photoemission values that their authors think 0.3 and 0.4 eV too small, and two more junctions were left out since laboratories disagree. Its mean error was 0.58 eV in a value, more than the measured values' mean size of 0.34 eV, and 0.43 eV in a change between two junctions, which beats predicting no change (0.73 eV) only through one of the five. Two barriers calculated as 1.1 eV were measured as 0.16 and 0.30 eV, and one calculated as −0.54 eV as 0.15 eV. HSE06, which hadn't been chosen beforehand, did better on the same five, with 0.37 eV in a value and 0.16 eV in a change. The barrier for electrons did worse than predicting no change, with a mean error of 1.2 eV on six junctions, whose values were derived from valence offsets and gaps, or from tunnelling fits that their authors call underestimates (Kim et al., 2017 and 2019; Cho et al., 2021). Alloys and the gaps are unchecked.", "properties": {"barrier for holes": {"bar": "missed, with too few cases, an error in a change of 0.43 eV, against a bar of 0.35 and 0.73 for predicting no change, and an error in a value of 0.58 eV, against a bar of 0.17", "least_change_taken_as_resolved": "0.75 eV"}}, "failed": {"barrier for electrons": "an error in a change of 0.83 eV, against a bar of 0.13 and 0.27 for predicting no change"}}, "warnings": "An alloy is one small ordered cell, the interfaces are undoped, and the atoms don't vibrate. Whether a layer could be grown, or would relax its strain, separate or take another structure, is untested. Each bulk layer keeps a centre of inversion, so a ferroelectric is calculated unpolarised. The superlattice's free planes can polarise. In five junctions with a titanate, barring their moves in the plane changed the r²SCAN line-up by up to 0.05 eV. Relaxed in the DFT code's r²SCAN, eleven alloys' lattice constants lay from 0.1% below to 0.8% above the interpolated ones, so an alloy's strains can be out by that much. Two B cations in equal amounts are in rock-salt order, whose gap may be far from a random alloy's. The layers share an AO plane at one interface and a BO₂ plane at the other, and the barriers are the mean of the two. Those planes leave no charge even where the cations' valences differ, so any electron gas is left out.", "definitions": "The barrier for electrons is the second layer's conduction edge less the first's, and that for holes is the first's valence edge less the second's. Of the four methods, the last is the result, and the only one that the check against measurements speaks of. The substrate only sets the lattice in the plane. Strain is positive under tension, against a lattice that in an alloy is interpolated linearly between calculated ones.", "barriers_from_the_first_layer_into_the_second_eV": {"r²SCAN": {"electrons": -0.711, "holes": -0.263}, "HSE06": {"electrons": -0.821, "holes": -0.35}, "dielectric-dependent hybrid": {"electrons": -0.884, "holes": -0.412}, "that hybrid with spin–orbit coupling": {"electrons": -0.846, "holes": -0.418}}, "calculated_alignment": "straddling (type I)", "layers": [{"material": "BaHf₀.₇₅Sn₀.₂₅O₃", "is_an_ordered_model_of_an_alloy": true, "strains_along_the_cell_vectors_in_the_plane_percent": [-0.88, -0.88], "principal_strains_in_the_plane_percent": [-0.88, -0.88], "strain_along_the_growth_percent": 0.47, "mean_bonds_A": {"Hf–O": 2.076, "Sn–O": 2.068}, "mean_B_O_B_angles_degrees": {"in the plane": 179.8, "across the plane": 180.0}, "electronic_permittivity_r2scan": 4.27, "share_of_exact_exchange": 0.234, "orbitals_of_the_edges_r2scan": {"valence": {"O 2p": 1.0}, "conduction": {"Hf 5d": 0.996}}, "gap_eV": {"r²SCAN": 4.457, "HSE06": 5.47, "dielectric-dependent hybrid": 6.075, "that hybrid with spin–orbit coupling": 6.044}, "structure_before_relaxing_A": {"symbols": ["O", "O", "O", "O", "O", "O", "O", "O", "O", "O", "O", "O", "Hf", "Hf", "Hf", "Sn", "Ba", "Ba", "Ba", "Ba"], "cell": [[5.839, 0.0, 0.0], [0.0, 5.839, 0.0], [0.0, 0.0, 8.375437]], "positions": [[1.313775, 1.605725, -0.209389], [4.233275, 1.313775, 0.209389], [1.605725, 4.525225, -0.209389], [4.525225, 4.233275, 0.209389], [0.291945, 0.0, 2.093859], [2.627555, 2.9195, 2.093859], [1.313775, 1.605725, 4.397108], [4.233275, 1.313775, 3.978329], [1.605725, 4.525225, 4.397108], [4.525225, 4.233275, 3.978329], [-0.291945, 0.0, 6.281578], [3.211445, 2.9195, 6.281578], [0.0, 0.0, 0.0], [2.9195, 2.9195, 0.0], [0.0, 0.0, 4.187718], [2.9195, 2.9195, 4.187718], [2.9195, 0.0, 2.093859], [0.0, 2.9195, 2.093859], [2.9195, 0.0, 6.281578], [0.0, 2.9195, 6.281578]]}, "structure_after_relaxing_A": {"symbols": ["O", "O", "O", "O", "O", "O", "O", "O", "O", "O", "O", "O", "Hf", "Hf", "Hf", "Sn", "Ba", "Ba", "Ba", "Ba"], "cell": [[5.839, 0.0, 0.0], [0.0, 5.839, 0.0], [-2.4e-05, 2.4e-05, 8.370362]], "positions": [[1.456254, 1.463489, 8.369779], [4.375574, 1.45632, 0.000591], [1.463401, 4.382704, 8.369771], [4.382722, 4.375535, 0.000583], [0.000735, -1.1e-05, 2.095802], [2.91869, 2.919468, 2.097773], [1.465185, 1.462888, 4.185759], [4.376081, 1.465163, 4.184611], [1.462894, 4.37386, 4.185751], [4.373791, 4.376135, 4.184604], [5.838241, 3.5e-05, 6.274561], [2.920286, 2.919556, 6.272589], [-0.0, 0.0, 0.0], [2.9195, 2.9195, 0.0], [-1.2e-05, 1.2e-05, 4.185181], [2.919488, 2.919512, 4.185181], [2.919442, 1.9e-05, 2.099128], [1.9e-05, 2.919544, 2.099047], [2.919534, 4e-06, 6.271234], [-4.3e-05, 2.919479, 6.271315]]}}, {"material": "LaInO₃", "is_an_ordered_model_of_an_alloy": false, "strains_along_the_cell_vectors_in_the_plane_percent": [0.0, 0.0], "principal_strains_in_the_plane_percent": [-0.0, -0.0], "strain_along_the_growth_percent": -0.03, "mean_bonds_A": {"In–O": 2.169}, "mean_B_O_B_angles_degrees": {"in the plane": 145.2, "across the plane": 142.3}, "electronic_permittivity_r2scan": 4.48, "share_of_exact_exchange": 0.223, "orbitals_of_the_edges_r2scan": {"valence": {"O 2p": 0.937, "In 4d": 0.052, "La 4f": 0.008}, "conduction": {"O 2s": 0.246, "O 2p": 0.161, "In 5s": 0.34, "La 5s": 0.021, "La 6s": 0.221, "La 4f": 0.008}}, "gap_eV": {"r²SCAN": 3.483, "HSE06": 4.299, "dielectric-dependent hybrid": 4.78, "that hybrid with spin–orbit coupling": 4.78}, "structure_before_relaxing_A": {"symbols": ["O", "O", "O", "O", "O", "O", "O", "O", "O", "O", "O", "O", "In", "In", "In", "In", "La", "La", "La", "La"], "cell": [[5.839, 0.0, 0.0], [0.0, 5.839, 0.0], [0.0, 0.0, 8.257]], "positions": [[1.313775, 1.605725, -0.20644], [4.233275, 1.313775, 0.20644], [1.605725, 4.525225, -0.20644], [4.525225, 4.233275, 0.20644], [0.291929, 0.0, 2.06425], [2.627571, 2.9195, 2.06425], [1.313775, 1.605725, 4.33494], [4.233275, 1.313775, 3.92206], [1.605725, 4.525225, 4.33494], [4.525225, 4.233275, 3.92206], [-0.291929, 0.0, 6.19275], [3.211429, 2.9195, 6.19275], [0.0, 0.0, 0.0], [2.9195, 2.9195, 0.0], [0.0, 0.0, 4.1285], [2.9195, 2.9195, 4.1285], [2.9195, 0.0, 2.06425], [0.0, 2.9195, 2.06425], [2.9195, 0.0, 6.19275], [0.0, 2.9195, 6.19275]]}, "structure_after_relaxing_A": {"symbols": ["O", "O", "O", "O", "O", "O", "O", "O", "O", "O", "O", "O", "In", "In", "In", "In", "La", "La", "La", "La"], "cell": [[5.839, 0.0, 0.0], [0.0, 5.839, 0.0], [0.0, 0.0, 8.254455]], "positions": [[1.163292, 1.755191, 7.760958], [4.082792, 1.164309, 0.493497], [1.756208, 4.674691, 7.760958], [4.675708, 4.083809, 0.493497], [0.657483, 0.253598, 2.063614], [2.262017, 3.173098, 2.063614], [1.163292, 1.755191, 4.620725], [4.082792, 1.164309, 3.63373], [1.756208, 4.674691, 4.620725], [4.675708, 4.083809, 3.63373], [5.181517, -0.253598, 6.190842], [3.576983, 2.665902, 6.190842], [0.0, 0.0, 0.0], [2.9195, 2.9195, 0.0], [0.0, 0.0, 4.127228], [2.9195, 2.9195, 4.127228], [2.993059, -0.274889, 2.063614], [-0.073559, 2.644611, 2.063614], [2.845941, 0.274889, 6.190842], [0.073559, 3.194389, 6.190842]]}}], "superlattice": {"thicknesses_A": {"BaHf₀.₇₅Sn₀.₂₅O₃": 23.0, "LaInO₃": 26.8}, "atoms_held": [1, 3, 6, 8, 11, 14, 17, 20, 23, 26, 29, 31, 34, 36, 39, 42, 45, 48, 51, 53, 56, 59, 63, 66, 70, 73, 76, 79, 82, 85, 89, 92, 95, 98, 102, 105, 108, 111, 115, 118], "structure_before_relaxing_A": {"symbols": ["O", "O", "O", "O", "O", "O", "O", "O", "O", "O", "O", "O", "O", "O", "O", "O", "O", "O", "O", "O", "O", "O", "O", "O", "O", "O", "O", "O", "O", "O", "O", "O", "O", "Hf", "Hf", "Hf", "Hf", "Hf", "Hf", "Hf", "Hf", "Sn", "Sn", "Sn", "Ba", "Ba", "Ba", "Ba", "Ba", "Ba", "Ba", "Ba", "Ba", "Ba", "Ba", "O", "O", "O", "O", "O", "O", "O", "O", "O", "O", "O", "O", "O", "O", "O", "O", "O", "O", "O", "O", "O", "O", "O", "O", "O", "O", "O", "O", "O", "O", "O", "O", "O", "O", "O", "O", "O", "O", "O", "In", "In", "In", "In", "In", "In", "In", "In", "In", "In", "In", "In", "In", "La", "La", "La", "La", "La", "La", "La", "La", "La", "La", "La", "La", "La"], "cell": [[5.839, 0.0, 0.0], [0.0, 5.839, 0.0], [-6.6e-05, 6.6e-05, 49.845474]], "positions": [[1.456212, 1.463531, 49.844891], [1.456254, 1.463489, 8.369779], [1.45623, 1.463513, 16.740141], [4.37555, 1.456344, 8.370953], [4.375526, 1.456368, 16.741315], [1.463359, 4.382746, 49.844883], [1.463401, 4.382704, 8.369771], [1.463377, 4.382728, 16.740133], [4.382698, 4.375559, 8.370945], [4.382674, 4.375583, 16.741307], [0.000735, 5.838989, 2.095802], [0.000711, 5.839013, 10.466164], [0.000687, 3.7e-05, 18.836526], [2.91869, 2.919468, 2.097773], [2.918666, 2.919492, 10.468135], [2.918642, 2.919516, 18.838497], [1.465185, 1.462888, 4.185759], [1.465161, 1.462912, 12.556121], [1.465137, 1.462936, 20.926483], [4.376081, 1.465163, 4.184611], [4.376057, 1.465187, 12.554973], [4.376033, 1.465211, 20.925335], [1.462894, 4.37386, 4.185751], [1.46287, 4.373884, 12.556113], [1.462846, 4.373908, 20.926475], [4.373791, 4.376135, 4.184604], [4.373767, 4.376159, 12.554966], [4.373743, 4.376183, 20.925328], [5.838241, 3.5e-05, 6.274561], [5.838217, 5.9e-05, 14.644923], [2.920286, 2.919556, 6.272589], [2.920262, 2.91958, 14.642951], [2.920238, 2.919604, 23.013313], [0.0, 0.0, -0.0], [5.838976, 2.4e-05, 8.370362], [5.838952, 4.8e-05, 16.740724], [2.919476, 2.919524, 8.370362], [2.919452, 2.919548, 16.740724], [5.838988, 1.2e-05, 4.185181], [5.838964, 3.6e-05, 12.555543], [5.83894, 6e-05, 20.925905], [2.919488, 2.919512, 4.185181], [2.919464, 2.919536, 12.555543], [2.91944, 2.91956, 20.925905], [2.919442, 1.9e-05, 2.099128], [2.919418, 4.3e-05, 10.46949], [2.919394, 6.7e-05, 18.839852], [1.9e-05, 2.919544, 2.099047], [-5e-06, 2.919568, 10.469409], [5.838971, 2.919592, 18.839771], [2.919534, 5.839004, 6.271234], [2.91951, 2.8e-05, 14.641596], [5.838957, 2.919479, 6.271315], [5.838933, 2.919503, 14.641677], [5.838909, 2.919527, 23.012039], [1.163226, 1.755257, 24.588612], [1.163226, 1.755257, 32.843067], [1.163226, 1.755257, 41.097522], [4.082726, 1.164375, 25.575606], [4.082726, 1.164375, 33.830061], [4.082726, 1.164375, 42.084516], [4.082792, 1.164309, 0.493497], [1.756142, 4.674757, 24.588612], [1.756142, 4.674757, 32.843067], [1.756142, 4.674757, 41.097522], [4.675642, 4.083875, 25.575606], [4.675642, 4.083875, 33.830061], [4.675642, 4.083875, 42.084516], [4.675708, 4.083809, 0.493497], [0.657417, 0.253664, 27.145723], [0.657417, 0.253664, 35.400178], [0.657417, 0.253664, 43.654633], [2.261951, 3.173164, 27.145723], [2.261951, 3.173164, 35.400178], [2.261951, 3.173164, 43.654633], [1.163226, 1.755257, 29.702834], [1.163226, 1.755257, 37.957289], [1.163226, 1.755257, 46.211744], [4.082726, 1.164375, 28.715839], [4.082726, 1.164375, 36.970294], [4.082726, 1.164375, 45.224749], [1.756142, 4.674757, 29.702834], [1.756142, 4.674757, 37.957289], [1.756142, 4.674757, 46.211744], [4.675642, 4.083875, 28.715839], [4.675642, 4.083875, 36.970294], [4.675642, 4.083875, 45.224749], [5.181451, 5.585468, 23.018496], [5.181451, 5.585468, 31.272951], [5.181451, 5.585468, 39.527406], [5.181451, 5.585468, 47.781861], [3.576917, 2.665968, 31.272951], [3.576917, 2.665968, 39.527406], [3.576917, 2.665968, 47.781861], [5.838934, 6.6e-05, 25.082109], [5.838934, 6.6e-05, 33.336564], [5.838934, 6.6e-05, 41.591019], [2.919434, 2.919566, 25.082109], [2.919434, 2.919566, 33.336564], [2.919434, 2.919566, 41.591019], [2.9195, 2.9195, -0.0], [5.838934, 6.6e-05, 29.209337], [5.838934, 6.6e-05, 37.463792], [5.838934, 6.6e-05, 45.718247], [2.919434, 2.919566, 29.209337], [2.919434, 2.919566, 37.463792], [2.919434, 2.919566, 45.718247], [2.992993, 5.564177, 27.145723], [2.992993, 5.564177, 35.400178], [2.992993, 5.564177, 43.654633], [5.765375, 2.644677, 27.145723], [5.765375, 2.644677, 35.400178], [5.765375, 2.644677, 43.654633], [2.845875, 0.274955, 23.018496], [2.845875, 0.274955, 31.272951], [2.845875, 0.274955, 39.527406], [2.845875, 0.274955, 47.781861], [0.073493, 3.194455, 31.272951], [0.073493, 3.194455, 39.527406], [0.073493, 3.194455, 47.781861]]}, "structure_after_relaxing_A": {"symbols": ["O", "O", "O", "O", "O", "O", "O", "O", "O", "O", "O", "O", "O", "O", "O", "O", "O", "O", "O", "O", "O", "O", "O", "O", "O", "O", "O", "O", "O", "O", "O", "O", "O", "Hf", "Hf", "Hf", "Hf", "Hf", "Hf", "Hf", "Hf", "Sn", "Sn", "Sn", "Ba", "Ba", "Ba", "Ba", "Ba", "Ba", "Ba", "Ba", "Ba", "Ba", "Ba", "O", "O", "O", "O", "O", "O", "O", "O", "O", "O", "O", "O", "O", "O", "O", "O", "O", "O", "O", "O", "O", "O", "O", "O", "O", "O", "O", "O", "O", "O", "O", "O", "O", "O", "O", "O", "O", "O", "O", "In", "In", "In", "In", "In", "In", "In", "In", "In", "In", "In", "In", "In", "La", "La", "La", "La", "La", "La", "La", "La", "La", "La", "La", "La", "La"], "cell": [[5.839, 0.0, 0.0], [0.0, 5.839, 0.0], [-6.6e-05, 6.6e-05, 49.845474]], "positions": [[1.204057, 1.660355, 49.425303], [1.456254, 1.463489, 8.369779], [1.472952, 1.445913, 16.694367], [4.37555, 1.456344, 8.370953], [4.391042, 1.477022, 16.797905], [1.653345, 4.655613, 49.428975], [1.463401, 4.382704, 8.369771], [1.439541, 4.362325, 16.677947], [4.382698, 4.375559, 8.370945], [4.363144, 4.392109, 16.782812], [0.165475, 5.861787, 2.069612], [0.000711, 5.839013, 10.466164], [0.139519, -0.015695, 18.837509], [2.736698, 2.939991, 2.133518], [2.918666, 2.919492, 10.468135], [2.76093, 2.949656, 18.843186], [1.483885, 1.424358, 4.272672], [1.465161, 1.462912, 12.556121], [1.462669, 1.485529, 21.098646], [4.388743, 1.46832, 4.134371], [4.376057, 1.465187, 12.554973], [4.343274, 1.427228, 20.713844], [1.428333, 4.345495, 4.273049], [1.46287, 4.373884, 12.556113], [1.582117, 4.500906, 21.175084], [4.358011, 4.386131, 4.134909], [4.373767, 4.376159, 12.554966], [4.437736, 4.339912, 20.739975], [5.796707, -0.001049, 6.276677], [5.838217, 5.9e-05, 14.644923], [2.959783, 2.918036, 6.275432], [2.920262, 2.91958, 14.642951], [3.244098, 2.711608, 22.928854], [-0.059299, 0.026502, -0.012649], [5.838976, 2.4e-05, 8.370362], [5.848544, -0.001444, 16.742368], [2.919476, 2.919524, 8.370362], [2.903314, 2.923004, 16.736588], [5.850993, -0.00903, 4.194298], [5.838964, 3.6e-05, 12.555543], [5.812589, 0.018098, 20.931536], [2.904485, 2.910359, 4.186518], [2.919464, 2.919536, 12.555543], [2.947891, 2.95001, 20.916902], [2.917754, -0.035206, 2.135423], [2.919418, 4.3e-05, 10.46949], [2.918672, 0.003927, 18.837195], [-0.010418, 2.89092, 2.139339], [-5e-06, 2.919568, 10.469409], [5.827386, 2.915943, 18.813397], [2.922874, 5.83392, 6.275489], [2.91951, 2.8e-05, 14.641596], [5.833616, 2.914056, 6.276363], [5.838933, 2.919503, 14.641677], [5.885452, 3.010069, 23.024023], [1.325535, 1.619935, 24.714076], [1.163226, 1.755257, 32.843067], [1.1663, 1.756986, 41.095117], [4.158253, 1.167569, 25.465257], [4.082726, 1.164375, 33.830061], [4.091024, 1.176695, 42.091172], [4.12161, 1.152047, 0.134254], [1.893029, 4.727969, 24.650119], [1.756142, 4.674757, 32.843067], [1.754756, 4.675015, 41.093812], [4.712486, 4.07333, 25.533918], [4.675642, 4.083875, 33.830061], [4.670413, 4.096091, 42.093919], [4.719056, 4.124244, 0.139626], [0.664262, 0.223407, 27.173251], [0.657417, 0.253664, 35.400178], [0.670031, 0.262402, 43.644811], [2.284985, 3.188632, 27.153455], [2.261951, 3.173164, 35.400178], [2.258714, 3.181709, 43.648339], [1.170378, 1.754608, 29.694491], [1.163226, 1.755257, 37.957289], [1.160516, 1.761554, 46.217016], [4.09506, 1.171641, 28.674087], [4.082726, 1.164375, 36.970294], [4.086738, 1.161669, 45.232216], [1.753825, 4.66204, 29.729193], [1.756142, 4.674757, 37.957289], [1.768957, 4.689632, 46.220487], [4.690585, 4.076645, 28.701811], [4.675642, 4.083875, 36.970294], [4.691977, 4.082843, 45.243732], [5.361103, 5.831493, 22.957887], [5.177185, 5.587808, 31.272343], [5.181451, 5.585468, 39.527406], [5.280819, 5.661084, 47.780855], [3.585338, 2.661093, 31.271488], [3.576917, 2.665968, 39.527406], [3.521842, 2.707764, 47.734924], [5.913804, -0.046255, 25.091352], [5.838934, 6.6e-05, 33.336564], [5.841899, 0.004279, 41.586926], [2.935961, 2.914075, 25.095578], [2.919434, 2.919566, 33.336564], [2.919637, 2.924488, 41.587144], [2.949049, 2.9595, -0.013622], [5.84056, -0.00797, 29.214037], [5.838934, 6.6e-05, 37.463792], [5.864231, 0.001449, 45.700757], [2.935013, 2.92715, 29.209143], [2.919434, 2.919566, 37.463792], [2.90366, 2.926163, 45.6997], [3.006911, 5.584839, 27.088625], [2.992993, 5.564177, 35.400178], [3.004006, 5.571317, 43.655822], [5.79754, 2.626577, 27.149279], [5.765375, 2.644677, 35.400178], [5.760176, 2.64823, 43.65522], [2.922298, 0.241247, 23.054755], [2.842525, 0.275123, 31.271331], [2.845875, 0.274955, 39.527406], [2.877521, 0.285621, 47.795133], [0.083695, 3.194867, 31.267246], [0.073493, 3.194455, 39.527406], [0.03562, 3.173917, 47.789105]]}}, "run_times": ["r²SCAN relaxation of a strained layer in the DFT code, 4 runs (20 atoms): 38 to 165 s each on 16 vCPUs (AMD EPYC, Intel Xeon).", "r²SCAN bands and permittivity of a strained layer in the DFT code, 2 runs (20 atoms): 61 to 207 s each on 16 vCPUs (AMD EPYC, Intel Xeon).", "r²SCAN, HSE06, dielectric-dependent hybrid and spin–orbit levels of a strained layer in the DFT code, 2 runs (20 atoms): 256 to 283 s each on 16 vCPUs (AMD EPYC).", "r²SCAN relaxation of the superlattice (120 atoms): 595 s on 16 vCPUs (Intel Xeon)."]}